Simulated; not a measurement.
{"formula": "TaNbW14", "space_group": "Cmmm", "property": "Bader charges", "method": {"name": "r²SCAN, with Bader's analysis of the density", "program": "our DFT code", "known_error": "In our tests on over 100 crystals, our DFT code's and VASP's mean charges of an element differed by 0.01 e in the median, and by about 0.3 e at most, in perchlorates, where our DFT code's match a calculation with all the electrons."}, "notes": ["Sites are numbered by element in the order of the structure's list, and are given only where an element's atoms differ by 0.05 e or more.", "A Bader charge is not an oxidation state: in a salt it's usually smaller, and in an alloy it also counts how the atoms share the space.", "Our own script averages the atoms' charges, and gives any maximum of the density on a bond between two like atoms of a non-metal or metalloid to those atoms.", "Electrons between the atoms, as in an electride, count as an atom's unless the density has a maximum there.", "The values leave out spin–orbit coupling."], "structure": {"cell": {"a": 6.362, "b": 9.002, "c": 9.006}, "sites": [["Ta", "2a", 0, 0, 0], ["Nb", "2b", 0.5, 0, 0], ["W", "2c", 0.5, 0, 0.5], ["W", "2d", 0, 0, 0.5], ["W", "4e", 0.25, 0.25, 0], ["W", "4f", 0.25, 0.25, 0.5], ["W", "8n", 0, 0.2496, 0.2514], ["W", "8o", 0.2502, 0, 0.2542]], "relaxed_in": "r²SCAN", "starting_structure": "a calculated one from the Alexandria database"}, "values": {"mean_charges_e": {"Ta": 0.78, "Nb": 0.83, "W": -0.12}, "charges_of_unlike_sites_e": {"W1": 0.01, "W2": 0.02, "W3": -0.32, "W4": -0.02, "W5": -0.07, "W6": -0.17}, "mean_basin_volumes_Å3": {"Ta": 14.1, "Nb": 13.4, "W": 16.5}}, "ground_state": {"method": "r²SCAN", "program": "our DFT code", "energy_above_hull_meV_per_atom": 3, "magnetic_order": "none"}, "run_times": {"this_property": ["Our DFT code, r²SCAN single point with Bader charges (16 atoms, 864 k-points): 35 s on 16 vCPUs (AMD EPYC)."]}}